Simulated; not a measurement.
{"formula": "Y3Ir2Au", "space_group": "P4/mmm", "property": "magnetic moments under pressure", "method": {"name": "r²SCAN, from cells of slightly less and more volume with the shape and atoms relaxed, at 0 K", "program": "dft", "known_error": "In our tests of r²SCAN on three strongly magnetic metals, the net moment's fall with pressure was within 12% of the measured one in two of them, but three times too small in YFe₂, and in 29 crystals whose d ln m/d ln V was 1 or more, another meta-GGA found no magnetic order in half, and typically differed by a factor of two in the rest."}, "notes": ["The values leave out spin–orbit coupling."], "caution": "Some of these results are doubtful; see the notes after them.", "structure": {"cell": {"a": 3.418, "c": 10.776}, "sites": [["Y", "1a", 0, 0, 0], ["Y", "2g", 0, 0, 0.3188], ["Ir", "2h", 0.5, 0.5, 0.1625], ["Au", "1d", 0.5, 0.5, 0.5]], "relaxed_in": "r²SCAN", "starting_structure": "a calculated one from the Alexandria database"}, "values": {"log_moment_slope_with_log_volume": 2.26, "hydrostatic_bulk_modulus_GPa": 118}, "ground_state": {"method": "r²SCAN", "program": "dft", "energy_above_hull_meV_per_atom": 4, "magnetic_order": "antiferromagnetic", "kind_of_order_is_decided_in_this_method": false}, "notes_on_the_results": {"notes": ["With 2% less and more volume (steps of 0.02 in ln V), and the shape and atoms relaxed, in the same magnetic order, the pressure changes by +2.47 and −2.25 GPa, which is a bulk modulus of 118 GPa. Each 1% of volume changes a by 0.33% and c by 0.34%.", "The integral of the spin density's size, which is 0.09 μB per atom, changes by −4.52% when squeezed and by +4.51% when stretched, so d ln m/d ln V is 2.26.", "Its elastic constants didn't settle whether the structure is mechanically stable, and these results are for it with its symmetry kept.", "The remaining notes are on the crystal's structure and ground state.", "The magnetic order is undecided, since the lowest states are too close to rank with confidence. DFT often gives a metal weak moments that the real one lacks, so this one's may not be real."]}, "run_times": {"this_property": ["r²SCAN relaxation in a fixed cell, 7 runs (6 atoms, 726 k-points, spin-polarised): from 14 s (2 steps) to 28 s (3 steps) on 16 vCPUs (AMD EPYC), summing to 2.3 min."]}}